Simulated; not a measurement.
{"formula": "BeO", "crystal": "BeO", "space_group": "P6_3mc", "property": "how much a point defect lowers the lattice thermal conductivity", "of": {"defect": "P on Be's site", "site": "2b (0.3333, 0.6667, 0.0001)", "charge": 1, "unpaired_electrons": 0, "guest's_distance_from_that_site_in_r²SCAN_Å": 0.15, "masses_amu": {"P": 31.0, "Be": 9.0}, "1e20_per_cm3_as_percent_of_the_atoms": 0.069}, "series": ["Defects on Be's site in BeO, at a charge of +1, as scatterers of heat", "P on Be's site in BeO, at each charge, as a scatterer of heat", "P on Be's site in different crystals, at a charge of +1, as a scatterer of heat"], "method": {"programs": "VASP 6.6.1 for the forces, phono3py 4.13 for three-phonon scattering and the Boltzmann equation, FourPhonon 1.3 for four-phonon scattering, and our own scripts for the sum over the three lowest branches, isotope scattering (by Tamura's formula), relaxations, force constants and T-matrix", "steps": ["The defect's spin and starting structure were taken from a separate search of ours in VASP, among several structures. By that search's energies in r²SCAN, set against HSE06's band edges, this is its stable charge for Fermi levels from 4.58 to 5.72 eV above the valence-band top, in a gap of 9.56 eV.", "It was relaxed in r²SCAN in supercells of 72 and 192 sites, and from r²SCAN's structure in HSE06 and in PBEsol in 72, each at that method's own lattice constants, in a uniform background charge. Since one k-point can distort a defect in the small supercell, r²SCAN relaxed it there with 3 symmetric ones, and the force that one alone then leaves was taken out of the other two methods' relaxations. Its distances and stretching constants are given for the large supercell in r²SCAN, and for the small one in the other two.", "In each of those, force constants were calculated for the guest and its first neighbours, and for any far-moved or spin-bearing atoms and their neighbours, by moves of ±0.02 Å, with symmetry used for equivalent atoms. In r²SCAN's small supercell that was done for the nearest 18 atoms, out to about the second neighbours, and every method takes the outer ones' part from there. HSE06 and PBEsol take the change from the small supercell to the large one from r²SCAN. Further out, to about 7 Å, the change in the force constants comes from the defect's strain and the pure crystal's third-order constants.", "Each phonon's rate of scattering is the T-matrix's, which holds to all orders for one defect in an endless crystal (after Mingo and others, 2010). It's averaged over the defect's orientations, multiplied by the concentration, and added to the phonon's other rates. A rate that is given for a frequency is a weighted mean over the phonons within about 12% of it, each scaled to it as the fourth power (or within about 20% and as the square, for the pure crystal's). So near a sharp resonance it can be far from the rate at that very frequency. Mass and bonds interfere, so their separate parts don't add up to the whole. A resonance here is a frequency at which one scattering channel's phase shift rises through an odd multiple of π/2, where that channel scatters as strongly as it can. It may be sharp or very broad, and is counted only if the shift goes on by at least 0.1π before it falls back. The shifts are found with the crystal's spectrum smoothed over about 0.2% of its highest frequency, so a resonance that needs a sharper feature of that spectrum, such as a flat band's edge, isn't counted. In 200 tests on coarser grids of frequencies and wavevectors, 96% gave the same result within 3%. In the others the lowest resonance moved by up to 60%, or was found on only one grid.", "The pure crystal was relaxed in each method, at 0 K and with no thermal expansion. HSE06's was relaxed in r²SCAN with the hybrid's change in the forces and stress added, as found in a supercell of 72 atoms.", "Its harmonic force constants come from moving each atom by ±0.02 Å, in r²SCAN in a supercell of 192 atoms. HSE06's and PBEsol's are those, plus the method's own difference from r²SCAN in 72 atoms. Each supercell has one k-point, away from Γ, and a cutoff of 420 eV. The dipoles' long-range part has VASP's Born charges in PBEsol, and the electronic permittivity in r²SCAN from our DFT code. It's multiplied by 0.97 in HSE06 and 0.87 in PBEsol, as fitted to their distant force constants.", "Its third- and fourth-order constants were fitted to the forces in small, randomly shaken supercells, in r²SCAN and in PBEsol. HSE06 has no fit of its own. It takes r²SCAN's, with the third order multiplied by 1.06, the ratio of the two methods' cubic forces in one shaken supercell.", "The conductivity is the lattice's alone, with three-phonon, four-phonon and natural isotope scattering, and is a mean over directions unless one is named. Relaxation times were summed over a mesh of 10,625 wavevectors, except in the three lowest branches, which our own script summed over 6,000 distinct ones that crowd towards Γ. There the three- and four-phonon rates are interpolated, with the three-phonon ones near Γ calculated on meshes two and four times as fine. For longer waves than were calculated, both are taken to fall as the square of the frequency. What the full solution of the Boltzmann equation adds to the relaxation times' result was taken from a mesh of 2,025 wavevectors, and the tunnelling between branches was added."], "known_error": "This method missed our pass mark against measurements at 300 K. For 11 impurities that give few free carriers, r²SCAN's added thermal resistivity is typically off by a factor of 1.6, either way, where the mark was 1.5. The worst three are off by 2.5 to 3, and the conductivity itself typically by 22%. Of 21 pairs of their samples that differ clearly, 15 are in the right order. A twelfth impurity gave no result. No oxide is in that check. It's much worse for dopants that give free carriers. For five in Si, 3C-SiC and GaN, the measured added resistivity is typically four times r²SCAN's, and can be far more, probably because the carriers' own scattering is left out. So these values aren't those of a crystal with that many free carriers. The change in the force constants is cut off beyond the nearest atoms, in every method alike. Against r²SCAN's own forces for a frozen sound wave, on ten dopants, that put the bonds' part of the scattering off by about 10% in the middle of the acoustic band, and by a typical factor of 1.5 (2.7 at worst) at the lowest frequencies tested, either way. Against published calculations of 12 defects, r²SCAN's added resistivity is within 40% for nine. For three shallow dopants it's about two to four times smaller than theirs, which we haven't explained."}, "results": {"r²SCAN": {"mean_conductivity_at_300_K_without_free_carriers_W_per_m_K": {"pure": 348, "1e17 per cm³": 347, "1e18 per cm³": 337, "1e19 per cm³": 275, "1e20 per cm³": 111, "1e21 per cm³": 23.8}, "defects_per_cm3_that_lower_it_by": {"a tenth": 3.8e+18, "half": 4.3e+19}, "with_1e20_defects_per_cm3": {"fall_at_300_K_percent": 68, "added_thermal_resistivity_at_300_K_m_K_per_kW": 6.1, "conductivity_at_300_K_with_part_of_the_scattering_W_per_m_K": {"the change of mass alone": 216, "the change of the bonds alone": 118}, "other_conductivities_W_per_m_K": {"across c, at 300 K": {"pure": 346, "with_defects": 109}, "along c, at 300 K": {"pure": 353, "with_defects": 117}, "at 200 K": {"pure": 692, "with_defects": 125}, "at 400 K": {"pure": 228, "with_defects": 98.8}, "at 600 K": {"pure": 131, "with_defects": 76.5}, "with boundaries that limit free paths to 20 nm, at 300 K": {"pure": 55.0, "with_defects": 38.5}, "with boundaries that limit free paths to 100 nm, at 300 K": {"pure": 155, "with_defects": 71.7}, "with boundaries that limit free paths to 1000 nm, at 300 K": {"pure": 291, "with_defects": 96.5}}, "below_which_half_of_the_heat_is_carried_by_relaxation_times_at_300_K": {"frequency_THz": {"pure": 11}, "free_path_nm": {"pure": 87}}, "mean_scattering_rates_of_phonons_at_300_K_per_ns": {"3 THz": {"by_the_defects": 410, "by_their_mass_alone": 0.34, "by_their_bonds_alone": 52, "in_the_pure_crystal": 11}, "4 THz": {"by_the_defects": 240, "by_their_mass_alone": 1.3, "by_their_bonds_alone": 290, "in_the_pure_crystal": 22}, "6 THz": {"by_the_defects": 110, "by_their_mass_alone": 12, "by_their_bonds_alone": 99, "in_the_pure_crystal": 56}, "8 THz": {"by_the_defects": 120, "by_their_mass_alone": 90, "by_their_bonds_alone": 110, "in_the_pure_crystal": 85}, "12 THz": {"by_the_defects": 160, "by_their_mass_alone": 53, "by_their_bonds_alone": 150, "in_the_pure_crystal": 73}, "16 THz": {"by_the_defects": 190, "by_their_mass_alone": 76, "by_their_bonds_alone": 180, "in_the_pure_crystal": 89}}}, "lowest_resonance": {"frequency_THz": 3.0}, "the_guest's_neighbours": [{"to": "1 O", "distance_Å": 1.65, "stretching_constant_eV_per_Å2": 16.1}, {"to": "2 O", "distance_Å": 1.67, "stretching_constant_eV_per_Å2": 16.1}, {"to": "1 O", "distance_Å": 2.33, "stretching_constant_eV_per_Å2": 1.9}], "Be's_neighbours_in_the_pure_crystal": [{"to": "3 O", "distance_Å": 1.64, "stretching_constant_eV_per_Å2": 5.0}, {"to": "1 O", "distance_Å": 1.65, "stretching_constant_eV_per_Å2": 4.6}], "principal_stiffnesses_against_moving_that_atom_alone_eV_per_Å2": {"P": [22.7, 27.7, 33.5], "Be in the pure crystal": [15.8, 16.9, 16.9]}}, "HSE06": {"mean_conductivity_at_300_K_without_free_carriers_W_per_m_K": {"pure": 377, "1e17 per cm³": 376, "1e18 per cm³": 365, "1e19 per cm³": 296, "1e20 per cm³": 118, "1e21 per cm³": 25.2}, "defects_per_cm3_that_lower_it_by": {"a tenth": 3.7e+18, "half": 4.2e+19}, "with_1e20_defects_per_cm3": {"fall_at_300_K_percent": 69, "added_thermal_resistivity_at_300_K_m_K_per_kW": 5.8, "conductivity_at_300_K_with_part_of_the_scattering_W_per_m_K": {"the change of mass alone": 231, "the change of the bonds alone": 125}, "other_conductivities_W_per_m_K": {"across c, at 300 K": {"pure": 374, "with_defects": 116}, "along c, at 300 K": {"pure": 385, "with_defects": 124}, "at 200 K": {"pure": 749, "with_defects": 133}, "at 400 K": {"pure": 249, "with_defects": 106}, "at 600 K": {"pure": 146, "with_defects": 83.3}, "with boundaries that limit free paths to 20 nm, at 300 K": {"pure": 56.8, "with_defects": 39.7}, "with boundaries that limit free paths to 100 nm, at 300 K": {"pure": 162, "with_defects": 74.7}, "with boundaries that limit free paths to 1000 nm, at 300 K": {"pure": 312, "with_defects": 101}}, "below_which_half_of_the_heat_is_carried_by_relaxation_times_at_300_K": {"frequency_THz": {"pure": 11}, "free_path_nm": {"pure": 92}}, "mean_scattering_rates_of_phonons_at_300_K_per_ns": {"3 THz": {"by_the_defects": 420, "by_their_mass_alone": 0.33, "by_their_bonds_alone": 62, "in_the_pure_crystal": 12}, "4 THz": {"by_the_defects": 260, "by_their_mass_alone": 1.2, "by_their_bonds_alone": 290, "in_the_pure_crystal": 22}, "6 THz": {"by_the_defects": 90, "by_their_mass_alone": 11, "by_their_bonds_alone": 86, "in_the_pure_crystal": 51}, "8 THz": {"by_the_defects": 120, "by_their_mass_alone": 82, "by_their_bonds_alone": 110, "in_the_pure_crystal": 75}, "12 THz": {"by_the_defects": 160, "by_their_mass_alone": 53, "by_their_bonds_alone": 150, "in_the_pure_crystal": 73}, "16 THz": {"by_the_defects": 190, "by_their_mass_alone": 77, "by_their_bonds_alone": 180, "in_the_pure_crystal": 85}}}, "lowest_resonance": {"frequency_THz": 3.0}, "the_guest's_neighbours": [{"to": "3 O", "distance_Å": 1.65, "stretching_constant_eV_per_Å2": 17.5}, {"to": "1 O"}], "Be's_neighbours_in_the_pure_crystal": [{"to": "3 O", "distance_Å": 1.64, "stretching_constant_eV_per_Å2": 5.5}, {"to": "1 O", "distance_Å": 1.65, "stretching_constant_eV_per_Å2": 5.1}], "principal_stiffnesses_against_moving_that_atom_alone_eV_per_Å2": {"P": [24.1, 29.3, 34.8], "Be in the pure crystal": [16.7, 17.8, 17.8]}}, "PBEsol": {"mean_conductivity_at_300_K_without_free_carriers_W_per_m_K": {"pure": 366, "1e17 per cm³": 365, "1e18 per cm³": 355, "1e19 per cm³": 292, "1e20 per cm³": 119, "1e21 per cm³": 23.0}, "defects_per_cm3_that_lower_it_by": {"a tenth": 3.9e+18, "half": 4.5e+19}, "with_1e20_defects_per_cm3": {"fall_at_300_K_percent": 68, "added_thermal_resistivity_at_300_K_m_K_per_kW": 5.7, "conductivity_at_300_K_with_part_of_the_scattering_W_per_m_K": {"the change of mass alone": 228, "the change of the bonds alone": 123}, "other_conductivities_W_per_m_K": {"across c, at 300 K": {"pure": 362, "with_defects": 115}, "along c, at 300 K": {"pure": 376, "with_defects": 126}, "at 200 K": {"pure": 738, "with_defects": 128}, "at 400 K": {"pure": 241, "with_defects": 106}, "at 600 K": {"pure": 140, "with_defects": 82.3}, "with boundaries that limit free paths to 20 nm, at 300 K": {"pure": 55.7, "with_defects": 39.8}, "with boundaries that limit free paths to 100 nm, at 300 K": {"pure": 158, "with_defects": 76.2}, "with boundaries that limit free paths to 1000 nm, at 300 K": {"pure": 301, "with_defects": 104}}, "below_which_half_of_the_heat_is_carried_by_relaxation_times_at_300_K": {"frequency_THz": {"pure": 10}, "free_path_nm": {"pure": 91}}, "mean_scattering_rates_of_phonons_at_300_K_per_ns": {"3 THz": {"by_the_defects": 32, "by_their_mass_alone": 0.38, "by_their_bonds_alone": 160, "in_the_pure_crystal": 12}, "4 THz": {"by_the_defects": 230, "by_their_mass_alone": 1.4, "by_their_bonds_alone": 80, "in_the_pure_crystal": 22}, "6 THz": {"by_the_defects": 70, "by_their_mass_alone": 14, "by_their_bonds_alone": 64, "in_the_pure_crystal": 49}, "8 THz": {"by_the_defects": 110, "by_their_mass_alone": 94, "by_their_bonds_alone": 97, "in_the_pure_crystal": 70}, "12 THz": {"by_the_defects": 150, "by_their_mass_alone": 52, "by_their_bonds_alone": 130, "in_the_pure_crystal": 74}, "16 THz": {"by_the_defects": 170, "by_their_mass_alone": 79, "by_their_bonds_alone": 170, "in_the_pure_crystal": 94}}}, "lowest_resonance": {"frequency_THz": 2.0}, "the_guest's_neighbours": [{"to": "1 O", "distance_Å": 1.69, "stretching_constant_eV_per_Å2": 12.1}, {"to": "2 O", "distance_Å": 1.69, "stretching_constant_eV_per_Å2": 14.3}, {"to": "1 O", "stretching_constant_eV_per_Å2": 1.0}], "Be's_neighbours_in_the_pure_crystal": [{"to": "3 O", "distance_Å": 1.65, "stretching_constant_eV_per_Å2": 5.6}, {"to": "1 O", "distance_Å": 1.65, "stretching_constant_eV_per_Å2": 5.1}], "principal_stiffnesses_against_moving_that_atom_alone_eV_per_Å2": {"P": [19.1, 24.1, 28.5], "Be in the pure crystal": [16.0, 17.0, 17.0]}}}, "structure": {"host": {"cell_in_Å": {"r²SCAN": {"a": 2.693, "c": 4.374}, "HSE06": {"a": 2.684, "c": 4.36}, "PBEsol": {"a": 2.694, "c": 4.376}}, "sites_in_r²SCAN": [["Be", "2b", 0.3333, 0.6667, 0.0001], ["O", "2b", 0.3333, 0.6667, 0.3779]], "starting_structure": "a measured one from the Crystallography Open Database"}, "the_guest's_place_in_r²SCAN_as_fractions_of_the_cell": [0.343, 0.657, 0.032], "nearby_atoms_in_r²SCAN_in_Å_from_the_guest_with_x_along_a_and_y_in_the_plane_of_a_and_b": [["P", 0.0, 0.0, 0.0], ["O", -0.27, 0.15, 1.62], ["O", -0.12, 1.55, -0.6], ["O", -1.41, -0.67, -0.6], ["O", 1.83, -1.06, -0.98], ["Be", 1.4, -0.81, 2.08], ["Be", -0.1, 1.72, 2.14], ["Be", -1.53, -0.77, 2.14], ["Be", 1.38, 2.37, -0.11], ["Be", -1.37, -2.38, -0.11], ["Be", 1.43, -2.35, -0.22], ["Be", 2.75, -0.06, -0.22], ["Be", -1.48, 2.41, -0.09], ["Be", -2.83, 0.08, -0.09], ["O", 0.01, -0.01, -2.84], ["Be", -1.36, -0.76, -2.43], ["Be", -0.02, 1.56, -2.43]]}, "notes": {"on all the methods": ["These values are for this defect alone, spread at random, with no clusters or precipitates. The higher concentrations may be far more than the crystal can dissolve.", "A charged defect comes with free carriers or with other defects that balance its charge, and their own scattering is left out, as is any heat that carriers conduct. For a shallow dopant, the free carriers can scatter more than the dopant does.", "The charge's pull on the ions is included only within the supercell. In 16 tests in r²SCAN, carrying it on to 11 Å by Coulomb's law typically raised the added resistivity by about 10% (from −4 to +21%), so it's probably a little low here, unless other charges screen that pull. The rates at the lowest frequencies typically rose by half, and at most nearly threefold, while some others fell. In 56 more tests it moved the lowest resonance by over 10% in about a tenth, and at most by a factor of two.", "Spin–orbit coupling is left out.", "In r²SCAN, the added resistivity at 1e20 per cm³ changes by 1.1% without the finest mesh of wavevectors, by relaxation times, and by 1.3% if the second neighbours' own force constants come from the strain alone.", "In the small supercell, one k-point leaves a force of up to 0.12 eV/Å in r²SCAN on the structure that was relaxed with several. So the defect feels its periodic images strongly there, and the other methods' differences from r²SCAN are less sure.", "The pure crystal's own force constants and scattering rates were calculated once beforehand, in 112 core-hours, which the runs below leave out.", "VASP prints its BRMIX warning once in a charged cell's first, rough run, since that starts from neutral atoms' density. That one is harmless."], "on r²SCAN": ["Left free, it lost some of the symmetry of r²SCAN's structure in the small supercell, but gained under 1 meV by that. The single k-point lacks that symmetry too and is the likely cause, so it was relaxed again with the symmetry held, and that is the structure used."], "on PBEsol": ["The guest is held so loosely that it would move by 0.16 Å (root mean square) along its softest direction at 300 K, against 0.05 Å in the pure crystal. Harmonic force constants describe that poorly, so these values are rough."]}, "run_times": ["r²SCAN relaxation in VASP (72 atoms): 435 s on 32 vCPUs (AMD EPYC).", "r²SCAN relaxation in VASP, 3 runs (72 to 192 atoms): 50 to 1,157 s each on 16 vCPUs (AMD EPYC).", "r²SCAN force constants in VASP, 4 runs (72 to 192 atoms): 1,581 to 2,056 s each on 16 vCPUs (AMD EPYC, Intel Xeon).", "the change in the force constants, and the supercell's stability, 4 runs: 2 to 3 s each on 4 vCPUs (AMD EPYC).", "the T-matrix, and the Boltzmann equation in phono3py, 3 runs: 222 to 346 s each on 16 vCPUs (AMD EPYC, Intel Xeon).", "the scattering's phase shifts, for any resonances, 3 runs: 75 to 79 s each on 16 vCPUs (AMD EPYC, Intel Xeon).", "HSE06 relaxation in VASP (72 atoms): 233 s on 16 vCPUs (AMD EPYC).", "HSE06 force constants in VASP (72 atoms): 2,350 s on 16 vCPUs (Intel Xeon).", "PBEsol relaxation in VASP (72 atoms): 81 s on 16 vCPUs (AMD EPYC).", "PBEsol force constants in VASP (72 atoms): 479 s on 16 vCPUs (AMD EPYC)."]}